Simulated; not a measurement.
{"formula": "Mg2Pd3Cu", "space_group": "P4/mmm", "property": "optical response and colour of a metal", "method": {"name": "r²SCAN", "program": "dft", "known_error": "In our tests on 21 metals, its reflectance near 633 nm missed the measured one by 4 percentage points in the median, but by 19 to 28 in copper, TiN and AuAl₂, and in an earlier test by 38 in VN."}, "notes": ["The spectrum is that of independent particles, without local fields or spin–orbit coupling. The free electrons' damping isn't calculated, but taken as 0.1 eV. The transitions between bands are smeared by 0.1 eV, and their lifetimes, which would smooth peaks and dips, are left out.", "A reflectance is a flat surface's at normal incidence, and the colour is that of its mirror reflection in daylight. They and ε are means over polarisations. The film is free-standing and has that mean ε, and the sunlight is AM1.5G. The sphere is far smaller than the wavelength, and a value for a range is a mean over photon energy.", "The lowest plasmon is taken as the first energy at which ε₁ rises through zero with an ε₂ under 2, or under 5 if that zero is sharp."], "values": {"unscreened_plasma_energy_of_free_electrons_eV": 5.34, "least_unscreened_plasma_energy_over_polarisations_eV": 4.6, "polarisation_of_plasmon_and_onset": "across c", "lowest_plasmon_eV": null, "interband_onset_eV": null, "reflectance_percent": {"450 nm": 57, "550 nm": 61, "633 nm": 65, "650 nm": 66}, "permittivity_at_633_nm": {"ε1": -9.9, "ε2": 14}, "interband_ε2": {"0.5 eV": 66, "0.75 eV": 50, "1 eV": 30, "1.25 eV": 22, "1.5 eV": 19, "2 eV": 13, "3 eV": 7.9, "5 eV": 4.8}, "plasmonic_quality_−ε1/ε2_at_633_nm": 0.71, "colour_CIELAB": {"L*": 82, "a*": 2, "b*": 4, "C*": 5}, "sunlight_absorbed_by_an_opaque_piece_percent": 32, "daylight_through_a_10_nm_film_percent": 32, "width_of_hyperbolic_range_eV": 0.0, "absorption_of_a_small_sphere_in_water_um2_per_um3": {"400 to 700 nm": 24, "700 to 1350 nm": 4.7}, "mean_interband_ε2_from_800_to_2500_nm": 35}, "structure": {"cell": {"a": 3.125, "c": 9.064}, "sites": [["Mg", "2g", 0, 0, 0.1768], ["Pd", "1c", 0.5, 0.5, 0], ["Pd", "2h", 0.5, 0.5, 0.3448], ["Cu", "1b", 0, 0, 0.5]], "relaxed_in": "r²SCAN", "starting_structure": "a calculated one from the Alexandria database"}, "ground_state": {"method": "r²SCAN", "program": "dft", "energy_above_hull_meV_per_atom": 13, "magnetic_order": "none"}, "notes_on_the_results": {"notes": ["The free electrons' plasma energy is 5.34 eV (5.7 across c and 4.6 along c). The plasmon is given for light polarised across c, where the crystal conducts best. That polarisation's ε₁ first rises through zero at 7.02 eV, but with an ε₂ of 2.4 that is too damped to count as a plasmon. With such a loss a zero counts only if its width is under a fifth of its energy, and this one's width is 4.23 eV. That polarisation has no plasmon up to 24 eV.", "For light polarised across c, the ε₂ of the transitions between bands is already over 1 at 0.3 eV, the lowest energy that is looked at, so no onset is given.", "The absorption of a small sphere of it in water has no strong, clear peak between 0.5 and 5 eV, but rises to 97 μm² per μm³ by 5 eV. The sphere's plasmon needs ε₁ near −3.5 and a small ε₂.", "From 6.69 eV to 7.02 eV, ε₁ is negative for one polarisation and positive for another. But to count as hyperbolic it has to be larger in size than ε₂ in both, and no such range is 0.05 eV wide. Within that stretch it comes nearest at 6.83 eV, where ε is −0.20 + 2.5i across c and 0.19 + 2.4i along c.", "The remaining notes are on the crystal's structure and ground state.", "The crystal lies 13 meV per atom above another structure of this formula, one from Alexandria in space group P-3m1."]}, "run_times": {"this_property": ["r²SCAN single point with independent-particle optics (6 atoms, 726 k-points, 363-point k-mesh for the optics, 91 bands, k·p interpolation between the k-points): 65 s on 4 vCPUs (Intel Xeon)."]}}